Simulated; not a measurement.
{"material": "amorphous SiO₂/largely crystalline HfO₂ with an oxide layer of Sc", "family": "dipole layers between amorphous silica and largely crystalline hafnia", "design": {"dopant": "Sc", "codopant": null, "share": 50}, "added_cations_1e14_per_cm2": {"Sc": 7.26}, "method": "Learned potentials made this structure. NEP89 quenched the two films, and PET-MAD relaxed them, and then, with every mass set to 25 u, melted the middle of the stack at 5000 K, held it at 3200 K for 4.5 ps, cooled it to 1400 K in 9 ps and then to 100 K, and relaxed it. r²SCAN at 500 eV (PAW, Γ point, dipole correction) then relaxed it for up to 12 steps, towards 0.12 eV/Å. Atoms tagged 0 stayed where the potentials put them, and those tagged 2 moved as one body. The undoped stacks' and crystalline oxides' values were calculated beforehand in the DFT code, with the same PAW files. A threshold shift is the vacuum step of a blank, which is the same stack with a layer of HfO₂, less this stack's.", "check_against_measurements": "This method missed its check: for six elements, differences between mean shifts were 0.32 V off, where 0.25 was allowed and predicting no change gives 0.44. That supports a large change's direction, and not its size. The other quantities are unchecked. Measured with Sc alone, in other stacks: −0.05 V for a whole film of its oxide, with fixed charge taken out (Adachi et al., ECS Transactions 11(4), 157, 2007).", "limits": "There is no silicon channel, gate metal or fixed charge, and the layer was put at the interface by hand. The potentials have no explicit long-range electrostatics. PET-MAD's energies favour large dipoles more than r²SCAN's do, so it probably exaggerates differences between layers. The slab's free faces can set its gap. The melt's height is fixed by an assumed volume for each oxide, which the added thickness mostly repeats.", "note": "This is one small glass. Its step scatters from glass to glass by 0.6 to 1.2 V, depending on the layer, so only the mean of many is a prediction. A state's shares are as the DFT code divides it among the atoms, and another division would give other shares.", "zero_of_the_shifts": "The blank only adds HfO₂ to HfO₂, which should shift nothing, yet its vacuum step lies 0.26 ± 0.05 V from that of the stack with no layer, for an unknown cause. So the zero of these shifts is unsure by about that much, and those from the blank were mostly more negative than the measured ones. This layer's mean shift is negative from the blank and positive from the stack with no layer, so the calculation doesn't show which way it moves a threshold.", "threshold_shift_of_all_cells_V": {"mean": -0.062, "standard_error": 0.065, "cells": 127, "mean_from_the_stack_with_no_layer": 0.209}, "r2SCAN": {"vacuum_step_hafnia_less_silica_eV": -0.36, "slab_gap_eV": 3.492, "highest_filled_state_shares": {"Si": 0.0, "O": 0.96, "Hf": 0.03, "Sc": 0.0}, "lowest_empty_state_shares": {"Si": 0.0, "O": 0.31, "Hf": 0.21, "Sc": 0.48}, "threshold_shift_V": -1.492, "largest_force_left_eV_per_angstrom": 0.052, "dopants": {"Sc": {"effective_coordination_number": 4.8, "oxygen_bond_angstrom": 2.081, "share_of_its_oxygens_on_Si": 0.25, "share_of_its_oxygens_on_Hf": 0.75}}, "Si_O_Si_bridges": 44, "oxygens_on_one_Si": 8, "O_O_bonds": 0}, "structure_from_the_learned_potentials": {"cell_angstrom": [10.5, 10.5, 29.0], "elements": "Si Si Si O O O O O Si O O O O O O O O O Si O Si O O O Si O O O O O Si O Si O O Si Si O Si Si Si O O O Si O O O Si O O Si O Si Si O O O O O O O O Si O O O Si Si O Si Si Hf O O Hf Hf O Hf O O O O O O Hf O Hf O Hf Hf O O Hf Hf O O O O Hf O O Hf O O O O Hf Hf Hf O Hf O O O O O Hf O O O O O Hf O Hf Hf O Hf O O O Hf O Hf O O O O O Hf O O O O Sc O O Sc Sc O O Sc O Sc O O O O Sc O Sc Sc O", "tags": "10100011001001011011010010101011010110001111011001101101000110010101100012212221222112122222121212221112112111221111212111212122111122222121112111111111111111111111", "positions_angstrom": [[4.527, 8.978, 11.464], [5.356, 6.507, 6.039], [5.495, 1.767, 9.368], [4.18, 5.397, 5.878], [1.628, 4.806, 5.806], [1.114, 8.47, 7.973], [4.826, 2.989, 10.092], [4.449, 5.973, 14.386], [8.049, 5.33, 6.251], [6.78, 2.412, 8.704], [2.312, 5.439, 12.796], [6.089, 2.103, 6.187], [2.906, 4.525, 8.102], [8.522, 3.178, 15.598], [0.042, 10.028, 6.174], [8.242, 5.517, 12.503], [3.622, 7.928, 12.326], [6.75, 5.894, 5.446], [2.864, 5.594, 9.302], [5.851, 9.454, 12.326], [1.043, 8.726, 6.381], [5.1, 8.258, 10.089], [2.514, 9.02, 5.822], [9.442, 9.755, 8.507], [0.662, 0.884, 9.664], [4.476, 9.098, 7.725], [3.699, 10.381, 11.282], [7.927, 3.803, 6.759], [3.272, 2.654, 12.041], [8.487, 1.21, 6.956], [8.889, 4.579, 11.4], [2.033, 1.522, 10.18], [0.017, 8.71, 9.131], [1.432, 5.691, 10.053], [3.513, 2.834, 6.165], [4.235, 3.775, 11.318], [9.129, 1.709, 11.887], [0.571, 7.324, 5.72], [4.574, 1.642, 6.538], [4.758, 7.742, 8.559], [5.063, 4.513, 14.0], [9.952, 1.438, 10.561], [6.052, 0.777, 10.527], [6.101, 1.483, 13.312], [0.358, 5.767, 6.159], [8.294, 3.066, 11.56], [0.782, 9.774, 10.1], [5.62, 6.753, 7.622], [9.351, 6.058, 8.685], [5.271, 4.301, 12.422], [8.846, 5.018, 9.826], [4.083, 9.208, 6.144], [3.766, 5.13, 10.559], [1.1, 5.703, 11.63], [9.804, 0.37, 7.378], [9.727, 7.393, 9.56], [4.896, 7.964, 5.42], [0.142, 5.61, 7.78], [4.504, 1.344, 8.143], [8.08, 0.434, 12.21], [2.119, 7.477, 14.595], [0.369, 1.413, 8.083], [4.37, 0.25, 5.72], [2.397, 7.173, 13.067], [9.456, 5.36, 5.424], [1.752, 0.691, 12.818], [3.315, 7.041, 8.725], [2.698, 1.143, 11.625], [6.428, 0.468, 12.078], [8.207, 6.273, 7.571], [3.06, 4.377, 6.479], [7.349, 2.369, 7.167], [3.461, 5.758, 17.893], [9.804, 5.319, 23.524], [6.307, 8.126, 23.579], [8.62, 6.977, 17.965], [1.057, 9.277, 23.148], [9.806, 0.069, 23.525], [8.055, 4.026, 23.153], [1.176, 2.617, 15.446], [1.056, 7.807, 21.758], [1.054, 5.283, 21.566], [2.804, 5.319, 23.52], [10.254, 1.449, 17.35], [8.231, 8.628, 16.49], [2.806, 1.443, 22.05], [0.728, 9.79, 18.833], [8.058, 9.276, 23.153], [6.302, 2.876, 23.58], [6.305, 1.44, 22.055], [1.055, 4.027, 23.148], [8.053, 2.555, 21.766], [2.702, 1.008, 17.669], [2.806, 6.693, 22.05], [8.07, 1.804, 19.244], [4.564, 0.032, 21.567], [6.976, 7.914, 18.582], [2.806, 8.129, 23.575], [4.561, 5.283, 21.568], [4.556, 4.027, 23.15], [1.21, 9.889, 16.039], [5.411, 2.519, 17.004], [1.033, 7.826, 19.215], [8.056, 7.806, 21.764], [9.774, 7.292, 14.728], [9.426, 10.484, 15.028], [8.055, 5.28, 21.57], [0.793, 6.695, 15.976], [10.228, 3.552, 16.765], [3.164, 9.716, 16.726], [4.558, 7.807, 21.762], [9.803, 1.441, 22.053], [7.674, 5.917, 16.513], [5.026, 8.422, 16.352], [2.313, 5.216, 16.377], [8.262, 3.406, 18.14], [8.055, 0.031, 21.57], [6.518, 9.53, 17.429], [6.305, 5.317, 23.527], [9.855, 1.551, 20.016], [2.736, 1.954, 19.999], [2.475, 6.331, 19.722], [1.054, 0.032, 21.566], [9.881, 9.975, 17.009], [9.809, 8.128, 23.576], [5.822, 6.756, 15.621], [4.559, 9.277, 23.151], [1.053, 2.556, 21.759], [1.091, 1.302, 18.942], [8.106, 0.135, 18.172], [4.817, 10.4, 18.052], [10.142, 5.508, 17.384], [6.307, 6.69, 22.054], [4.556, 2.557, 21.761], [9.805, 6.692, 22.052], [6.306, 0.067, 23.529], [2.807, 0.069, 23.519], [6.143, 1.749, 19.794], [2.804, 2.879, 23.574], [10.366, 7.953, 17.443], [4.402, 1.886, 18.644], [3.608, 3.979, 18.768], [9.806, 2.878, 23.577], [9.83, 6.986, 19.767], [0.872, 3.389, 18.596], [2.104, 4.135, 14.657], [9.808, 1.864, 13.331], [4.069, 3.368, 14.607], [8.558, 5.552, 14.433], [0.877, 0.857, 14.532], [6.735, 0.377, 15.674], [10.494, 4.568, 11.834], [1.994, 4.051, 20.016], [0.158, 4.937, 14.976], [8.46, 8.661, 14.478], [1.02, 7.272, 12.114], [2.399, 7.681, 17.523], [6.487, 4.518, 14.776], [5.273, 5.544, 17.209], [6.84, 3.983, 16.796], [7.156, 7.258, 14.252], [5.031, 1.495, 15.128], [8.084, 1.484, 14.58], [3.649, 0.186, 15.13]]}, "structure_after_r2SCAN": {"cell_angstrom": [10.5, 10.5, 29.0], "elements": "Si Si Si O O O O O Si O O O O O O O O O Si O Si O O O Si O O O O O Si O Si O O Si Si O Si Si Si O O O Si O O O Si O O Si O Si Si O O O O O O O O Si O O O Si Si O Si Si Hf O O Hf Hf O Hf O O O O O O Hf O Hf O Hf Hf O O Hf Hf O O O O Hf O O Hf O O O O Hf Hf Hf O Hf O O O O O Hf O O O O O Hf O Hf Hf O Hf O O O Hf O Hf O O O O O Hf O O O O Sc O O Sc Sc O O Sc O Sc O O O O Sc O Sc Sc O", "tags": "10100011001001011011010010101011010110001111011001101101000110010101100012212221222112122222121212221112112111221111212111212122111122222121112111111111111111111111", "positions_angstrom": [[4.512, 9.039, 11.422], [5.356, 6.507, 6.039], [5.476, 1.808, 9.36], [4.18, 5.397, 5.878], [1.628, 4.806, 5.806], [1.114, 8.47, 7.973], [4.847, 3.079, 10.035], [4.371, 6.206, 14.25], [8.049, 5.33, 6.251], [6.78, 2.412, 8.704], [2.243, 5.541, 12.774], [6.089, 2.103, 6.187], [2.906, 4.525, 8.102], [8.419, 3.463, 15.505], [0.042, 10.028, 6.174], [8.163, 5.581, 12.465], [3.581, 7.994, 12.245], [6.75, 5.894, 5.446], [2.837, 5.602, 9.294], [5.799, 9.547, 12.326], [1.043, 8.726, 6.381], [5.116, 8.294, 10.073], [2.514, 9.02, 5.822], [9.442, 9.755, 8.507], [0.643, 0.902, 9.665], [4.476, 9.098, 7.725], [3.662, 10.424, 11.224], [7.927, 3.803, 6.759], [3.323, 2.653, 12.004], [8.487, 1.21, 6.956], [8.836, 4.632, 11.393], [1.998, 1.578, 10.168], [0.017, 8.71, 9.131], [1.394, 5.696, 10.02], [3.513, 2.834, 6.165], [4.237, 3.808, 11.29], [9.084, 1.773, 11.852], [0.571, 7.324, 5.72], [4.574, 1.642, 6.538], [4.758, 7.742, 8.559], [4.97, 4.726, 13.923], [9.906, 1.445, 10.538], [6.013, 0.822, 10.518], [6.037, 1.617, 13.251], [0.358, 5.767, 6.159], [8.24, 3.117, 11.508], [0.775, 9.791, 10.094], [5.62, 6.753, 7.622], [9.351, 6.058, 8.685], [5.253, 4.4, 12.377], [8.822, 5.028, 9.808], [4.083, 9.208, 6.144], [3.716, 5.157, 10.563], [1.048, 5.77, 11.592], [9.804, 0.37, 7.378], [9.723, 7.395, 9.555], [4.896, 7.964, 5.42], [0.142, 5.61, 7.78], [4.504, 1.344, 8.143], [8.034, 0.505, 12.214], [2.019, 7.66, 14.495], [0.369, 1.413, 8.083], [4.37, 0.25, 5.72], [2.345, 7.278, 12.996], [9.456, 5.36, 5.424], [1.693, 0.756, 12.772], [3.315, 7.041, 8.725], [2.674, 1.182, 11.603], [6.381, 0.557, 12.074], [8.207, 6.273, 7.571], [3.06, 4.377, 6.479], [7.349, 2.369, 7.167], [3.357, 6.096, 17.846], [9.598, 5.766, 23.423], [6.101, 8.573, 23.478], [8.471, 7.255, 17.871], [0.851, 9.724, 23.047], [9.6, 0.516, 23.424], [7.849, 4.474, 23.052], [1.063, 2.86, 15.394], [0.85, 8.254, 21.657], [0.848, 5.73, 21.465], [2.598, 5.767, 23.418], [10.122, 1.722, 17.276], [8.086, 8.893, 16.412], [2.6, 1.891, 21.948], [0.564, 10.096, 18.785], [7.852, 9.723, 23.052], [6.097, 3.324, 23.479], [6.099, 1.887, 21.954], [0.849, 4.474, 23.047], [7.847, 3.003, 21.665], [2.542, 1.269, 17.648], [2.6, 7.14, 21.949], [7.877, 2.075, 19.172], [4.358, 0.48, 21.466], [6.802, 8.16, 18.491], [2.601, 8.577, 23.474], [4.355, 5.731, 21.467], [4.35, 4.474, 23.049], [1.081, 10.136, 15.982], [5.23, 2.817, 16.93], [0.857, 8.15, 19.14], [7.85, 8.253, 21.663], [9.671, 7.552, 14.657], [9.306, 10.727, 14.98], [7.849, 5.727, 21.468], [0.678, 6.988, 15.917], [10.105, 3.819, 16.699], [3.036, 9.995, 16.693], [4.352, 8.255, 21.66], [9.597, 1.888, 21.951], [7.538, 6.174, 16.423], [4.921, 8.7, 16.238], [2.201, 5.518, 16.359], [8.113, 3.658, 18.047], [7.849, 0.478, 21.469], [6.376, 9.792, 17.37], [6.099, 5.764, 23.426], [9.671, 1.938, 19.921], [2.545, 2.336, 19.909], [2.303, 6.681, 19.636], [0.848, 0.48, 21.465], [9.736, 10.256, 16.946], [9.603, 8.576, 23.475], [5.706, 7.017, 15.521], [4.353, 9.724, 23.049], [0.847, 3.003, 21.658], [0.916, 1.604, 18.903], [7.962, 0.398, 18.117], [4.687, 10.694, 17.974], [9.992, 5.806, 17.29], [6.101, 7.138, 21.952], [4.35, 3.005, 21.659], [9.599, 7.139, 21.95], [6.1, 0.514, 23.428], [2.601, 0.517, 23.417], [5.945, 2.109, 19.712], [2.598, 3.326, 23.473], [10.229, 8.24, 17.372], [4.22, 2.204, 18.567], [3.457, 4.324, 18.707], [9.6, 3.326, 23.476], [9.642, 7.343, 19.683], [0.716, 3.704, 18.506], [2.009, 4.392, 14.677], [9.765, 2.017, 13.277], [3.952, 3.609, 14.531], [8.467, 5.777, 14.397], [0.804, 1.069, 14.483], [6.636, 0.692, 15.651], [10.436, 4.65, 11.829], [1.808, 4.421, 19.931], [0.065, 5.196, 14.936], [8.353, 8.91, 14.389], [0.99, 7.358, 12.005], [2.277, 8.013, 17.44], [6.369, 4.734, 14.728], [5.139, 5.825, 17.102], [6.688, 4.26, 16.741], [7.08, 7.472, 14.17], [4.92, 1.748, 15.075], [7.993, 1.746, 14.541], [3.512, 0.474, 15.095]]}, "run_times": ["melt and quench of 2 cells with the learned potential PET-MAD, 64 runs (164 atoms): 3,988 to 5,623 s each on 4 vCPUs (AMD EPYC).", "r²SCAN relaxation, 127 runs (164 atoms): 100 to 1,087 s each on 16 vCPUs (AMD EPYC, Intel Xeon).", "HSE06 single point, 4 runs (164 atoms): 388 to 533 s each on 16 vCPUs (AMD EPYC)."]}